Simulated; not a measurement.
{"formula": "Zr4C2PS", "space_group": "P-6m2", "property": "electric field gradients and quadrupole couplings", "method": {"name": "r²SCAN", "program": "dft", "known_error": "In our tests on 74 crystals, 83 quadrupole couplings of various elements lay typically 10% from the measured ones, and within 25% four times in five, though small ones can be far off."}, "notes": ["The gradients are for atoms at rest. Vzz is the tensor's principal value of largest size. A coupling is the size of eQVzz/h, for the isotope's tabulated quadrupole moment Q (Stone, IAEA, INDC(NDS)-0833, 2021). A site's number counts its element's sites in the structure's order.", "At Zr1, Zr2, C and P, a coarser mesh of k-points may change the gradient by up to a quarter, or by 0.04 × 10²¹ V/m² where it is small."], "values": {"sites": {"Zr1": {"Vzz_1e21_V_per_m2": 0.54, "asymmetry": 0.0, "isotope": "91Zr", "quadrupole_coupling_size_MHz": 2.31, "highest_NQR_line_MHz": 0.692}, "Zr2": {"Vzz_1e21_V_per_m2": -1.68, "asymmetry": 0.0, "isotope": "91Zr", "quadrupole_coupling_size_MHz": 7.15, "highest_NQR_line_MHz": 2.15}, "C": {"Vzz_1e21_V_per_m2": 0.35, "asymmetry": 0.0}, "P": {"Vzz_1e21_V_per_m2": -0.58, "asymmetry": 0.0}, "S": {"Vzz_1e21_V_per_m2": 2.23, "asymmetry": 0.0, "Vzz_axis": "along c", "isotope": "33S", "quadrupole_coupling_size_MHz": 3.74, "highest_NQR_line_MHz": 1.87}}}, "structure": {"cell": {"a": 3.445, "c": 12.199}, "sites": [["Zr", "2g", 0, 0, 0.351], ["Zr", "2h", "1/3", "2/3", 0.1458], ["C", "2i", "2/3", "1/3", 0.2514], ["P", "1a", 0, 0, 0], ["S", "1d", "1/3", "2/3", 0.5]], "relaxed_in": "r²SCAN", "starting_structure": "a calculated one from the Open Quantum Materials Database"}, "ground_state": {"method": "r²SCAN", "program": "dft", "energy_above_hull_meV_per_atom": 29, "magnetic_order": "none"}, "notes_on_the_results": {"notes": ["By Löwdin's projections, S's p orbital along the axis of Vzz holds 1.54 electrons, and the two across it 1.59 each on average. These counts move charge from anions to cations, so they compare only between sites with like neighbours, and to about 0.03 electron. In our tests an imbalance of under 0.2 electron followed the gradient poorly."]}, "run_times": {"this_property": ["r²SCAN single point with electric field gradients (8 atoms, 4,032 k-points): 13 s on 16 vCPUs (AMD EPYC).", "r²SCAN single point with electric field gradients (8 atoms, 1,944 k-points): 27 s on 4 vCPUs (AMD EPYC).", "r²SCAN single point (8 atoms, 784 k-points): 12 s on 4 vCPUs (AMD EPYC).", "Together these used 6.1 vCPU-minutes."]}}